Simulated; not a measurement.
{"formula": "C26H42Si2", "space_group": "P-1", "property": "band gap", "method": {"name": "HSE06, without phonons or spin–orbit coupling, but for the values that name the coupling", "program": "dft", "known_error": ""}, "notes": ["Coordinates of k are in the reciprocal axes of the conventional cell."], "values": {"band_gap_eV": 3.3, "gap_type": "direct", "valence_top_at": "zone-boundary point k = (0.5, 0, 0)", "conduction_bottom_at": "zone-boundary point k = (0.5, 0, 0)", "least_direct_gap_eV": 3.3, "band_gap_with_spin_orbit_eV": 3.3}, "structure": {"cell": {"a": 7.101, "b": 8.608, "c": 11.03, "alpha": 104.39, "beta": 100.37, "gamma": 98.17}, "sites": [["Si", "2i", 0.1344, 0.1353, 0.2911], ["C", "2i", 0.0535, 0.7524, 0.5023], ["C", "2i", 0.057, 0.0497, 0.7825], ["C", "2i", 0.0757, 0.2838, 0.196], ["C", "2i", 0.126, 0.672, 0.8057], ["C", "2i", 0.1364, 0.1996, 0.4682], ["C", "2i", 0.1784, 0.1752, 0.8398], ["C", "2i", 0.2352, 0.4382, 0.2352], ["C", "2i", 0.3133, 0.3327, 0.5468], ["C", "2i", 0.3122, 0.3097, 0.9045], ["C", "2i", 0.3703, 0.0698, 0.2657], ["C", "2i", 0.3796, 0.0291, 0.1242], ["C", "2i", 0.4021, 0.9244, 0.318], ["C", "2i", 0.435, 0.4329, 0.9663], ["H", "2i", 0.0543, 0.7391, 0.4011], ["H", "2i", 0.0697, 0.6355, 0.5209], ["H", "2i", 0.0758, 0.2152, 0.0975], ["H", "2i", 0.131, 0.5916, 0.7131], ["H", "2i", 0.1512, 0.0885, 0.4982], ["H", "2i", 0.1604, 0.6065, 0.8775], ["H", "2i", 0.1826, 0.8431, 0.5606], ["H", "2i", 0.2068, 0.5132, 0.1696], ["H", "2i", 0.2418, 0.7799, 0.8288], ["H", "2i", 0.2393, 0.5135, 0.3316], ["H", "2i", 0.2557, 0.9335, 0.0647], ["H", "2i", 0.3079, 0.4482, 0.5229], ["H", "2i", 0.2966, 0.8142, 0.2596], ["H", "2i", 0.3178, 0.3565, 0.6496], ["H", "2i", 0.379, 0.1352, 0.0868], ["H", "2i", 0.3807, 0.4109, 0.2339], ["H", "2i", 0.3858, 0.944, 0.4169], ["H", "2i", 0.4513, 0.2982, 0.5315], ["H", "2i", 0.4879, 0.175, 0.3198], ["H", "2i", 0.452, 0.1011, 0.6853], ["H", "2i", 0.5124, 0.9834, 0.1108]], "relaxed_in": "r²SCAN+rVV10", "starting_structure": "a measured one from the Crystallography Open Database"}, "ground_state": {"method": "r²SCAN+rVV10", "program": "dft", "energy_above_hull_meV_per_atom": 172, "band_gap_eV": 2.6, "magnetic_order": "none"}, "notes_on_the_results": {"notes": ["Spin–orbit coupling doesn't change the gap in r²SCAN on this structure, and so is taken not to change HSE06's.", "The remaining notes are on the crystal's structure and ground state.", "Its volume ends 7% smaller than in the measured structure from which it began. The calculation leaves out thermal and zero-point expansion."]}, "run_times": {"this_property": ["HSE06 single point with band energies (70 atoms, 18 k-points, bands at 6 k-points): 62 s on 32 vCPUs (Intel Xeon).", "r²SCAN single point, 2 runs (70 atoms): 5 s (18 k-points) and 15 s (72 k-points) on 16 vCPUs (AMD EPYC).", "r²SCAN single point with band energies, 3 runs (70 atoms, 18 k-points): from 8 s (bands at 30 k-points) to 14 s (bands at 81 k-points) on 16 vCPUs (AMD EPYC), summing to 31 s.", "r²SCAN+SOC single point with band energies (70 atoms, 18 k-points, with a search for the band edges over many further k-points): 17 s on 16 vCPUs (AMD EPYC).", "Together these used 51 vCPU-minutes.", "Of these, the runs added for a study of the band edges with spin–orbit coupling (methods run: r²SCAN, r²SCAN+SOC) used 18 vCPU-minutes.", "A calculation may also rest on runs that weren't added for it."]}}